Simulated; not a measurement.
{"formula": "Ca3Cu4Zn4", "space_group": "Immm", "property": "optical response and colour of a metal", "method": {"name": "r²SCAN", "program": "dft", "known_error": "In our tests on 21 metals, its reflectance near 633 nm missed the measured one by 4 percentage points in the median, but by 19 to 28 in copper, TiN and AuAl₂, and in an earlier test by 38 in VN."}, "notes": ["The spectrum is that of independent particles, without local fields or spin–orbit coupling. The free electrons' damping isn't calculated, but taken as 0.1 eV. The transitions between bands are smeared by 0.1 eV, and their lifetimes, which would smooth peaks and dips, are left out.", "A reflectance is a flat surface's at normal incidence, and the colour is that of its mirror reflection in daylight. They and ε are means over polarisations. The film is free-standing and has that mean ε, and the sunlight is AM1.5G. The sphere is far smaller than the wavelength, and a value for a range is a mean over photon energy.", "r²SCAN puts the filled d bands of Cu too high, so any transitions from them begin too low, in a true metal by some tenths of an eV.", "The lowest plasmon is taken as the first energy at which ε₁ rises through zero with an ε₂ under 2, or under 5 if that zero is sharp. The strongest peak of energy loss can lie far higher. Over 8 eV ε₁ often grazes zero, so the plasmon can be many eV wide, and another zero could have counted. Its energy hasn't been tested against measurement."], "caution": "The crystal's structure or ground state is in some doubt; see the notes after the results.", "structure": {"cell": {"a": 3.976, "b": 4.157, "c": 25.388}, "sites": [["Ca", "2a", 0, 0, 0], ["Ca", "4j", 0.5, 0, 0.3523], ["Cu", "4i", 0, 0, 0.4522], ["Cu", "4j", 0.5, 0, 0.1937], ["Zn", "4i", 0, 0, 0.2511], ["Zn", "4j", 0.5, 0, 0.0977]], "relaxed_in": "r²SCAN", "starting_structure": "a calculated one from the Alexandria database"}, "values": {"unscreened_plasma_energy_of_free_electrons_eV": 5.51, "least_unscreened_plasma_energy_over_polarisations_eV": 5.23, "polarisation_of_plasmon_and_onset": "along b", "lowest_plasmon_eV": 11.07, "interband_onset_eV": null, "reflectance_percent": {"450 nm": 69, "550 nm": 75, "633 nm": 79, "650 nm": 80}, "permittivity_at_633_nm": {"ε1": -16, "ε2": 8.0}, "interband_ε2": {"0.5 eV": 105, "0.75 eV": 46, "1 eV": 30, "1.25 eV": 22, "1.5 eV": 16, "2 eV": 7.4, "3 eV": 4.2, "5 eV": 3.8}, "plasmonic_quality_−ε1/ε2_at_633_nm": 1.9, "colour_CIELAB": {"L*": 90, "a*": -1, "b*": 5, "C*": 5}, "sunlight_absorbed_by_an_opaque_piece_percent": 21, "daylight_through_a_10_nm_film_percent": 40, "width_of_hyperbolic_range_eV": 0.0, "absorption_of_a_small_sphere_in_water_um2_per_um3": {"400 to 700 nm": 28, "700 to 1350 nm": 2.9}, "mean_interband_ε2_from_800_to_2500_nm": 37}, "ground_state": {"method": "r²SCAN", "program": "dft", "energy_above_hull_meV_per_atom": 49, "magnetic_order": "none"}, "notes_on_the_results": {"notes": ["The free electrons' plasma energy is 5.51 eV (5.4 along a, 5.9 along b and 5.2 along c). The plasmon is given for light polarised along b, where the crystal conducts best. With the transitions between bands, the lowest plasmon lies at 11.07 eV, where that polarisation's ε₁ rises through zero and ε₂, with the free electrons' part, is 0.68.", "For light polarised along b, the ε₂ of the transitions between bands is already over 1 at 0.3 eV, the lowest energy that is looked at, so no onset is given. A clear window, in which it stays under 1 just above the plasmon, is looked for only where the plasmon lies under 5 eV.", "At 633 nm, by axis, ε is −8.8 + 8.0i along a, −18 + 8.3i along b and −21 + 7.8i along c. Depending on the polarisation, it reflects 68% along a, 83% along b and 86% along c, a contrast of 19 points by the unrounded values.", "The absorption of a small sphere of it in water has no strong, clear peak between 0.5 and 5 eV, but rises to 107 μm² per μm³ by 5 eV. The sphere's plasmon needs ε₁ near −3.5 and a small ε₂.", "The remaining notes are on the crystal's structure and ground state.", "Another structure of this formula, one from Alexandria in space group I-43m, lies 23 meV per atom below the crystal."]}, "run_times": {"this_property": ["r²SCAN single point with independent-particle optics (11 atoms, 288 k-points, 157 bands, k·p interpolation between the k-points): 2.6 min on 4 vCPUs (AMD EPYC)."]}}